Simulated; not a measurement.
{"formula": "PbO", "space_group": "Pbcm", "property": "point defect", "of": {"defect": "La on Pb's site"}, "method": {"name": "HSE06 supercell at one k-point, with the atoms held where r²SCAN+rVV10 left them after a search in PBEsol, and corrected for its size", "program": "VASP 6.6.1, with our DFT code for the band gap and the permittivities, and pydefect 0.10.1 for the correction", "known_error": "Twenty donors' levels were 0.13 eV from measured ones on average, but the eight deeper than 0.1 eV were 0.3 off and the worst 1.2."}, "notes": ["Where La has a partly filled d or f shell, its levels are less sure, since its structures and spins come from semilocal functionals, and a hybrid too can misplace such a shell.", "Only the nearest neighbours are listed, so longer bonds may be left out.", "A shallow level's depth isn't the hybrid's own, since the model takes its mass and permittivity from the study in r²SCAN. In such a compound of Pb, HSE06's gap may be too wide as well as too narrow, and the levels' depths err with it.", "The remaining notes are on the crystal's structure and ground state.", "The crystal's relaxation began in space group Pca2_1 with 8 atoms in the primitive cell, and ended within 0.03 Å of the higher symmetry of space group Pbcm.", "The gap in r²SCAN+rVV10 is typically 20 to 30% too narrow, by our tests.", "With spin–orbit coupling a gap in r²SCAN+rVV10 is usually too narrow, so it needn't be nearer the real one than the gap without."], "structure": {"cell": {"a": 5.93, "b": 5.508, "c": 4.706}, "sites": [["Pb", "4d", 0.2298, 0.0109, 0.25], ["O", "4d", 0.1329, 0.407, 0.25]], "relaxed_in": "r²SCAN+rVV10", "starting_structure": "a calculated one from the Materials Project"}, "values": {"host_band_gap_eV": 2.96, "stable_charges": [1, 0], "transition_levels": [{"charges": "+1/0", "above_valence_band_eV": 2.96, "below_conduction_band_eV": 0.0, "kind": "shallow donor"}]}, "ground_state": {"method": "r²SCAN+rVV10", "program": "our DFT code", "energy_above_hull_meV_per_atom": 0, "magnetic_order": "none"}, "notes_on_the_results": {"notes": ["Charges from +1 to −1 were calculated, in a supercell of 64 atoms whose images lie 11.1 Å apart. There, at one mean-value k-point, away from Γ, VASP relaxed nine defect structures with PBEsol, and then, with r²SCAN+rVV10, the best at each charge that the defect held. A relaxation stops, often at its first step in the second functional, once it is predicted to gain under 4 meV more in the first or 8 meV in the second, and that gain is counted. One that runs out of steps may have up to 50 meV left. The size correction (after Kumagai and Oba) uses a static permittivity of 9 to over 200 by axis.", "VASP then ran HSE06 on three of the defect's structures and on the perfect cell, with the atoms held. Those are the states that were stable in r²SCAN or might become so, with any other spin that lay lowest in PBEsol but that neither of the two could hold, and the hybrid hasn't tested any other charge. The valence-band top is the perfect cell's highest level, moved by r²SCAN's step from its k-point to the true top, and the gap of 3.0 eV is HSE06's by our DFT code. These values leave out spin–orbit coupling, which narrows the ground state's gap by 0.12 eV.", "As the Fermi level rises through the gap, the defect's charge goes from +1 to 0. (+1/0) is shallow: no deeper state of its electron was found, and a hydrogen-like model with a calculated band mass of 0.34 free-electron masses binds it by under 0.01 eV. No negative state was found to be stable in the gap (though the crossing (+1/−1) lies only 0.23 eV inside the conduction band).", "Counting from the valence-band top, the study from r²SCAN+rVV10's energies, in the same gap, has (+1/0) shallow, under 0.01 eV from the conduction-band bottom by a hydrogen-like model.", "At a charge of +1, it has 4 O at 2.23 to 2.41 Å, where Pb had 4 O at 2.23 to 2.46 Å."]}, "run_times": {"this_property": ["Our DFT code, r²SCAN single point, 2 runs (8 atoms): 5 s (72 k-points) and 8 s (240 k-points) on 4 vCPUs (AMD EPYC 9R45).", "Our DFT code, r²SCAN single point with band energies, 4 runs (8 atoms): from 6 s (72 k-points, bands at 15 k-points) to 11 s (72 k-points, bands at 91 k-points) on 4 vCPUs, summing to 37 s.", "Our DFT code, r²SCAN single point with band energies (8 atoms, 72 k-points, bands at 49 k-points): 4 s on 16 vCPUs (AMD EPYC).", "Our DFT code, HSE06 single point with band energies (8 atoms, 64 k-points, bands at 5 k-points): 53 s on 16 vCPUs (AMD EPYC).", "Our DFT code, r²SCAN DFPT Γ-point phonons, permittivity and Born charges with their ground state (8 atoms, 96 k-points, further k-points of its own for the field's response): 1.8 min on 4 vCPUs (Intel Xeon Platinum 8375C).", "Our DFT code, r²SCAN DFPT Γ-point phonons with their ground state (8 atoms, 384 k-points): 72 s on 4 vCPUs (AMD EPYC 9R45).", "pydefect, finite-size charge corrections, 10 runs: 2 to 4 s each on 4 vCPUs, summing to 33 s.", "Its runs, timed or not, include those on the perfect crystal, and the semilocal search for the defect's structures."]}}